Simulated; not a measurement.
{"formula": "Nd2Fe2Si2C", "space_group": "C2/m", "property": "magnetic ground state among collinear orders", "method": {"name": "r²SCAN", "program": "our DFT code", "known_error": "On metals of V to Ni other than oxides and halides in our tests, it told rightly whether a magnet has a net moment or is an antiferromagnet in 82 of 96, made strong magnets' net moments 14% too large on average, and gave moments to 13 of 22 that have no magnetic order. Its competing phases and elements may have used one too. Put on one zero, their energies agreed within 0.13 meV per atom in nine of ten, but about one magnetic run in fifty ended in another state."}, "notes": ["The moments are spins alone, and a site's is that within a sphere whose radius is about 0.4 of its atom's shortest bond.", "Nd is calculated as trivalent, with its 4f electrons held in the core, so their moment and levels are left out. Its PAW file is pslibrary's, regenerated with an added f projector that was set by agreement with VASP.", "r²SCAN can give a metal moments that are too large, or that the real one lacks, and can choose the wrong order."], "caution": "Some of these results are doubtful; see the notes after them.", "structure": {"cell": {"a": 11.021, "b": 4.043, "c": 7.059, "beta": 130.19}, "sites": [["Nd", "4i", 0.4421, 0, 0.7036], ["Fe", "4i", 0.1957, 0, 0.0925], ["Si", "4i", 0.1723, 0, 0.7354], ["C", "2a", 0, 0, 0]], "relaxed_in": "r²SCAN", "starting_structure": "a calculated one from the Materials Project"}, "values": {"magnetic_order_without_4f_moments": "antiferromagnetic", "kind_of_order_is_decided_in_this_method": true, "net_moment_without_4f_moments_μB_per_formula_unit": 0.0, "site_moments_without_4f_moments_μB": {"Fe": [1.63, -1.63]}, "list_of_orders": [{"order": "the ground state's order (spins opposed in half of the Fe–Fe pairs at 3.04 Å, all at 3.61 Å and none at 5.32 Å)", "energy_meV_per_magnetic_atom": -132}, {"order": "spins opposed in half of the Fe–Fe pairs at 3.04 Å, all at 3.61 Å and all at 5.32 Å", "energy_meV_per_magnetic_atom": -112}, {"order": "spins opposed in all of the Fe–Fe pairs at 3.04 Å, all at 3.61 Å and all at 5.32 Å", "energy_meV_per_magnetic_atom": -91}, {"order": "spins opposed in none of the Fe–Fe pairs at 3.04 Å, all at 3.61 Å and all at 5.32 Å", "energy_meV_per_magnetic_atom": -64}, {"order": "no moments", "energy_meV_per_magnetic_atom": 0}]}, "ground_state": {"method": "r²SCAN", "program": "our DFT code", "energy_above_hull_meV_per_atom": 0}, "notes_on_the_results": {"notes": ["By their coarse meshes of k-points, the list's energies can be several meV off.", "Spins are opposed in half of the Fe–Fe pairs at 3.04 Å and in all at 3.61 Å. The spins form alternating (112) layers, 1.9 Å apart.", "This is the lowest state found from 27 collinear starts. The list's distances and energies, per Fe, are from rougher runs with fewer k-points, on one structure close to the final one. With the two compared states relaxed and with the full k-points, this state lies 72 meV per Fe below the state without moments. The list leaves out further states, from −55 up.", "In its magnetic order, a distortion strains the crystal by up to 0.3% and shifts atoms by up to 0.02 Å, which is averaged out in the structure that is given."]}}